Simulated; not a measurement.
{"formula": "KYb3F10", "space_group": "Fm-3m", "property": "orbital make-up of the electronic states", "method": {"name": "r²SCAN, with Löwdin's projections of the states", "program": "our DFT code", "known_error": "In our tests on 61 crystals, our DFT code and VASP agreed within 0.05 eV on a centre and 1 point on a share nine times in ten, but another choice of orbitals often changes a share by 10 to 60% of itself, and typically moves a centre by 0.1 eV, or by 0.3 for an early metal's d and 0.7 for a metal's p."}, "notes": ["Our DFT code projects the states on free atoms' orbitals, made orthogonal by Löwdin's method, and our own script averages over energy, so counts and shares are approximate.", "A shell's centre is the mean energy of the middle 80% of its filled states, over all its element's atoms, and its marks are the means around their 10% and 90% points. Its count includes its share of the bonds, so a formally empty shell has one too.", "What a shell has below the lowest energy that is counted, as in the 2s bands of N, O and F, is left out, so its count can be short.", "Energies are from the valence-band top, and states are counted down to −12 eV, or −17 for K 3p. A shell may have gaps between its marks, so its centre is a mean and needn't be a level. Weight in a distant band can pull a mark far out, and the centre too.", "The shares of the highest filled and the lowest empty state are means over any states that are degenerate with them. Those within 0.3 eV can differ, since a flatter band nearby can outweigh that state.", "The rest of the states lies in shells that aren't named, such as most elements' outer s, or in no orbital, as between the atoms. Most metals' empty p shells aren't projected on, so their neighbours' counts and shares take in part of that weight.", "The d shell of Yb is wide enough to take in part of the neighbours' states, so its weight in the filled states can be too high.", "These states are calculated without spin–orbit coupling, which would split Yb 4f.", "The remaining notes are on the crystal's structure and ground state.", "r²SCAN binds trivalent Yb too weakly, by about 0.6 eV for each Yb atom beyond its usual error, and divalent YbCl₂ by 0.4, in our tests against measurement. It also puts Yb's filled 4f levels too high, which narrows the gap of a compound of divalent Yb or closes it.", "Beside the open 4f shell of trivalent Ce, Eu or Yb, the gap in r²SCAN usually opens at the 4f levels, and was 4 to 8 times too narrow in our tests on five oxides.", "With spin–orbit coupling a gap in r²SCAN is usually too narrow, so it needn't be nearer the real one than the gap without.", "r²SCAN can choose the wrong magnetic order, or give one to a crystal that really has none."], "caution": "The crystal's structure or ground state is in some doubt; see the notes after the results.", "structure": {"cell": {"a": 11.385}, "sites": [["K", "8c", 0.25, 0.25, 0.25], ["Yb", "24e", 0.2597, 0, 0], ["F", "32f", 0.3877, 0.3877, 0.3877], ["F", "48h", 0, 0.1655, 0.1655]], "relaxed_in": "r²SCAN", "starting_structure": "a measured one from the Crystallography Open Database"}, "values": {"filled_shells": {"K 3p": {"electrons_per_atom": 6.0, "centre_eV": -10.57, "lower_mark_eV": -10.6, "upper_mark_eV": -10.5}, "Yb 5d": {"electrons_per_atom": 0.9, "centre_eV": -3.75, "lower_mark_eV": -4.6, "upper_mark_eV": -2.4}, "Yb 4f": {"electrons_per_atom": 13.0, "centre_eV": -1.06, "lower_mark_eV": -2.4, "upper_mark_eV": -0.1}, "F 2p": {"electrons_per_atom": 5.6, "centre_eV": -2.92, "lower_mark_eV": -4.3, "upper_mark_eV": -1.5}}, "shares_within_0.3_eV_of_the_valence_band_top_percent": {"Yb 4f": 96, "F 2p": 4}, "shares_within_0.3_eV_of_the_conduction_band_bottom_percent": {"Yb 4f": 96, "F 2p": 3}, "shares_of_the_highest_filled_state_percent": {"Yb 4f": 93, "F 2p": 6, "the rest": 1}, "shares_of_the_lowest_empty_state_percent": {"Yb 4f": 97, "F 2p": 2, "the rest": 1}, "other_spins_edge_below_the_valence_band_top_eV": 0.96, "other_spins_edge_above_the_conduction_band_bottom_eV": 5.22, "top_and_bottom_have_opposite_spins": false}, "ground_state": {"method": "r²SCAN", "program": "our DFT code", "energy_above_hull_meV_per_atom": 0, "magnetic_order": "ferromagnetic", "kind_of_order_is_decided_in_this_method": false}, "notes_on_the_results": {"notes": ["The highest energy at which K 3p holds most of the states is −10.53 eV, and the next band begins 5.50 eV above that.", "The remaining notes are on the crystal's structure and ground state.", "The magnetic order is undecided, since the lowest states are too close to rank with confidence.", "The ground state's band edges weren't searched for again with spin–orbit coupling, so its gap with that may be too wide."]}, "run_times": {"this_property": ["Our DFT code, r²SCAN single point with density of states (28 atoms, 4×4×4 k-mesh, 9×9×9 k-mesh for the density of states, spin-polarised): 49 s on 16 vCPUs (AMD EPYC)."]}}